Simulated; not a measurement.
{"step": "SiCH3* → CH3* + Si*", "face": "TiSi(210)", "about": "Part of a network of reactions for the thermal atomic layer deposition of TiSi on itself. The slab was cut from the crystal at rev-vdW-DF2's lattice (a = 6.520, b = 3.632, c = 4.994 Å), and is 8.2 Å thick, with its lowest 56% of atoms held and Si outermost. In rev-vdW-DF2 it had the lowest surface energy of 38 endings of 9 low-index faces that aren't polar, each in its smallest cell, at chemical potentials midway between those of the film's equilibria with its two neighbouring solids. In rev-vdW-DF2's tests of this slab with Cl, CO and an adatom, a finer k-mesh than the energies' moved an energy of adsorption by up to 0.005 eV (0.3%), a wider cell (where the site was the same) by 0.006 eV (0.4%), and more held layers by 0.03 eV (1.6%), where the percentages are of those energies' mean size.", "method": "Plane-wave PAW DFT in our DFT code. rev-vdW-DF2 made the structures and vibrations, from starts that learned potentials proposed, and r²SCAN+rVV10, optB88-vdW and RPBE are single points on those structures. optB88-vdW is close kin to rev-vdW-DF2, so their agreement shows little, and RPBE has no dispersion, so it binds large fragments too weakly. A star marks what is adsorbed. Each fragment is alone in its cell on a clean face, where a film that grows is crowded and rough. Energies are electronic, with no zero-point energy unless they say so. The slab is Ti32Si32, with its lowest 36 atoms held, in a cell of 0.97 nm² by 25 Å, with a dipole correction. Its k-mesh is 2×2 shifted for structures and 3×3 shifted for energies, which are extrapolated from a Gaussian smearing of 0.2 eV. Each energy had a search for lower electronic states. rev-vdW-DF2's also tested for a magnet, and the other methods have spin only where it found one. Wavenumbers are with the slab held still, so by the reduced mass the stretch of a bond to one of its atoms is too low, by up to about half where that atom is much the lighter. Reactants and products are each at their lowest found, and apart, from runs that aren't among those timed here. Atoms count as bonded within 1.22 times the sum of their covalent radii plus 0.1 Å, and hollows of different stacking aren't told apart.", "search": "The learned potential PET-MAD began 18 scans and 40 guesses with the bonds half made, and refined the lowest, which it also tried at 24 other places. Another learned potential climbed from 32 copies of the lowest tops. DFT tried 1 of the lowest paths, and a lower one may exist. Moves between sites and conformers are taken to be faster than the step. One calculator jumped between all these structures, which is the likely cause of any warning on its trajectory's energy.", "known_errors": ["Against 15 barriers of small molecules on Ru, Rh, Ir and NiAl, derived from measurements (three are those of functionals that match molecular beams, one of them RPBE), the mean absolute error was 0.41 eV (46% of the mean size) in rev-vdW-DF2, 0.50 (55%) in r²SCAN+rVV10, 0.35 (39%) in optB88-vdW and 0.16 (18%) in RPBE. On average rev-vdW-DF2 put the 7 from the gas 0.56 eV (77%) too low, the 5 splittings on the surface 0.29 eV (31%) too low and the 3 recombinations 0.28 eV (22%) too high. In rev-vdW-DF2, 29 differences between them of over 0.2 eV (0.87 on average) were 58% off, and 86% had the right sign. So rev-vdW-DF2 missed our pass mark (0.2 eV and 25%, with differences under 50% off and 85% right in sign). RPBE met it. Trends between faces are barely tested. No measured case had a halogen, a precursor or a large ligand, or was on Mo or a silicide.", "A random 162 steps were searched again on PET-MAD alone, about three times as hard and from another seed. In rev-vdW-DF2 its top was over 0.1 eV lower (about 14% of a typical barrier) in 24, and that much higher in 11. Only 10 of the lower ones were converged saddles that lead to the products, and those were at most 0.5 eV lower.", "As a test of the program alone, VASP made r²SCAN+rVV10 single points on the same structures for 1099 steps of smaller fragments without spin. Its barriers differed from our DFT code's by a mean 0.004 eV (0.6% of their mean size), and by at most 0.03."], "outcome": "The top is a saddle that was converged on DFT's forces, with a negative curvature along its mode. DFT relaxations from its two sides gave the structures before and after it. Those could stop at 0.05 eV/Å, so either may be a shelf and no true minimum.", "top_above_the_reactants_eV": {"rev-vdW-DF2": 0.96, "r²SCAN+rVV10": 1.02, "optB88-vdW": 0.95, "RPBE": 0.92, "range": "0.10 eV, 10% of their mean size (0.07 eV without RPBE)"}, "reaction_energy_eV": {"rev-vdW-DF2": 0.26, "r²SCAN+rVV10": 0.27, "optB88-vdW": 0.32, "RPBE": 0.36, "range": "0.10 eV, 33% of their mean size (0.06 eV without RPBE)", "signs": "agree"}, "rates": {"about": "By transition-state theory, at kT/h over the highest in free energy of the top and the two sides, with no tunnelling, diffusion or count of equivalent paths. Where two fragments meet, a constant is per site, and is to be multiplied by both coverages. The adsorbate's atoms vibrate harmonically on a rigid slab, with imaginary modes and those under 50 cm⁻¹ raised to that, which understates the entropy of what is loosely bound.", "°C": [200, 300, 400], "forward": {"rev-vdW-DF2_zero_point_change_to_the_top_eV": -0.07, "rev-vdW-DF2_prefactor_over_the_top_at_300_°C_per_s": "2.2e+13", "log10_rate_constant_per_s": {"rev-vdW-DF2": [3.7, 5.5, 6.7], "r²SCAN+rVV10": [3.1, 5.0, 6.3], "optB88-vdW": [3.9, 5.6, 6.8], "RPBE": [4.2, 5.8, 7.0], "range": [1.1, 0.8, 0.7], "range_without_RPBE": [0.8, 0.6, 0.5]}}, "backward": {"rev-vdW-DF2_zero_point_change_to_the_top_eV": -0.05, "rev-vdW-DF2_prefactor_over_the_top_at_300_°C_per_s": "2.6e+13", "log10_rate_constant_per_s": {"rev-vdW-DF2": [6.4, 7.7, 8.6], "r²SCAN+rVV10": [5.9, 7.3, 8.2], "optB88-vdW": [7.2, 8.3, 9.1], "RPBE": [8.0, 9.0, 9.7], "range": [2.1, 1.7, 1.5], "range_without_RPBE": [1.3, 1.0, 0.9]}}}, "in_rev-vdW-DF2": {"apart": {"SiCH3*": "C to 1 Ti; H to 1 Ti; Si to 2 Si and 2 Ti", "CH3*": "C to 1 Si and 2 Ti; H to 1 Ti", "Si*": "Si to 2 Si and 3 Ti"}, "along_the_path": {"before": {"eV_against_the_top_on_the_structures_mesh": -0.89, "parting_C1–Si5_Å": 1.9, "bonded": "Si to 2 Si and 2 Ti"}, "top": {"eV_against_the_top_on_the_structures_mesh": 0.0, "parting_C1–Si5_Å": 2.72, "bonded": "C to 1 Ti; Si to 2 Si and 3 Ti"}, "after": {"eV_against_the_top_on_the_structures_mesh": -0.14, "parting_C1–Si5_Å": 3.52, "bonded": "C to 1 Ti; Si to 2 Si and 3 Ti"}}, "at_the_top": {"bonds_to_the_slab_Å": {"C1–Ti(s)": [2.18], "Si5–Si(s)": [2.3, 2.6], "Si5–Ti(s)": [2.86, 2.89, 3.17]}, "own_bonds_Å": {"C1–H2": 1.12, "C1–H3": 1.1, "C1–H4": 1.1}, "bader_charge_e": -0.43, "bader_charges_e": {"C1": -0.43, "H2": -0.02, "H3": 0.01, "H4": 0.02, "Si5": -0.01}, "work_function_eV": {"clean": 4.59, "with_it": 4.6}, "d_band_centre_of_the_bonded_atoms_when_clean_eV": 1.03, "largest_move_of_a_slab_atom_Å": 0.41, "wavenumbers_cm-1": "159i 75 134 142 199 292 327 478 587 1102 1313 1384 2720 2998 3059", "structure_Å": "C1 0.00 0.00 2.07; H2 0.58 -0.93 1.81; H3 -0.87 -0.31 2.66; H4 0.66 0.64 2.67; Si5 -1.66 1.99 1.23; Ti(s) -0.07 0.02 -0.10; Si(s) -1.81 1.94 -1.06; Ti(s) 0.50 3.11 -0.80; Ti(s) -2.31 4.31 -0.35; Si(s) -2.74 -0.05 0.04"}}, "run_times": ["a search for a fragment's poses with the learned potential PET-MAD (69 atoms): 246 s on 16 vCPUs (Intel Xeon).", "a search for a step's saddles with the learned potential PET-MAD (69 atoms): 704 s on 16 vCPUs (AMD EPYC).", "rev-vdW-DF2 search for a saddle and its ends in our DFT code, with the learned potential PET-MAD choosing the steps (69 atoms): 426 s on 16 vCPUs (Intel Xeon).", "rev-vdW-DF2 relaxation of a slab in our DFT code (64 atoms): 52 s on 16 vCPUs (Intel Xeon).", "rev-vdW-DF2 single point on a slab in our DFT code, with a search for lower electronic states, 3 runs (64 to 69 atoms): 60 to 227 s each on 16 vCPUs (AMD EPYC, Intel Xeon).", "r²SCAN+rVV10 single point on a slab in our DFT code, with a search for lower electronic states, 2 runs (64 to 69 atoms): 125 to 346 s each on 16 vCPUs (Intel Xeon).", "optB88-vdW single point on a slab in our DFT code, with a search for lower electronic states, 2 runs (64 to 69 atoms): 72 s each on 16 vCPUs (AMD EPYC, Intel Xeon).", "RPBE single point on a slab in our DFT code, with a search for lower electronic states, 2 runs (64 to 69 atoms): 32 to 58 s each on 16 vCPUs (Intel Xeon).", "searches for saddles and their ends with a learned potential, and not DFT (69 atoms): 43 s on one shared H100.", "rev-vdW-DF2 force constants of an adsorbate by finite differences in our DFT code (69 atoms): 533 s on 16 vCPUs (Intel Xeon)."]}